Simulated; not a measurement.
{"material": "amorphous TiO₂", "nominal_atomic_percent": {"O": 66.67, "Ti": 33.33}, "how_its_cells_were_made": "The learned potential PET-MAD-S 1.6 cooled 6 melts of about 99 atoms (starting temperature 2800 to 3200 K) at 62 to 70 K/ps, with its pressure corrected to DFT's, to 45% of their starting temperature, and then to 300 K in a few ps. VASP, in r²SCAN+rVV10 without spin, then relaxed each glass's atoms and volume at 0 K. Springs kept the hot anions from pairing. So fast a quench leaves more disorder than a real glass has, and the composition may really crystallise or unmix.", "cell": "Number 5 of 6. One cell's values scatter about the glass's.", "atoms_in_the_cell": {"O": 66, "Ti": 33}, "structure": {"method": "A learned potential's quench, last relaxed in r²SCAN+rVV10 by our DFT code.", "cubic_cell_side_angstrom": 10.371, "positions_angstrom": {"O": [[4.97, 6.2, 8.66], [2.38, 3.17, 2.69], [5.45, 2.41, 1.83], [4.73, 3.58, 4.42], [10.32, 1.22, 4.91], [8.55, 8.07, 5.88], [10.14, 9.11, 1.9], [2.15, 7.72, 9.97], [3.5, 8.51, 4.35], [6.6, 8.66, 4.47], [7.22, 2.6, 8.45], [3.62, 0.31, 1.16], [3.09, 0.76, 6.54], [5.14, 9.14, 2.23], [0.85, 7.87, 4.74], [2.46, 8.55, 1.95], [7.24, 0.05, 7.85], [5.69, 1.91, 6.45], [7.82, 0.37, 5.41], [7.68, 0.3, 2.71], [0.58, 4.11, 0.98], [5.06, 9.23, 9.34], [5.22, 9.37, 6.59], [2.72, 10.01, 9.19], [4.51, 0.86, 4.09], [7.65, 2.84, 3.02], [5.09, 3.68, 9.8], [3.88, 3.7, 6.87], [8.99, 5.94, 4.84], [2.99, 8.46, 7.26], [9.7, 6.78, 10.31], [2.16, 2.55, 5.24], [1.79, 2.47, 7.98], [0.93, 6.52, 2.16], [9.97, 1.6, 2.35], [6.42, 5.3, 4.33], [3.13, 5.15, 0.61], [7.56, 7.23, 2.76], [9.36, 1.54, 7.59], [6.26, 4.57, 7.11], [1.53, 4.94, 8.48], [0.23, 3.31, 6.51], [5.69, 5.06, 1.77], [8.6, 5.21, 1.9], [0.29, 9.37, 9.89], [3.65, 6.11, 5.92], [6.09, 0.74, 0.19], [7.06, 5.88, 9.98], [4.6, 7.3, 0.63], [7.39, 8.5, 0.66], [10.27, 3.72, 3.67], [8.28, 2.88, 5.44], [0.26, 1.72, 10.09], [6.05, 6.93, 6.2], [8.42, 0.49, 10.36], [1.95, 0.42, 3.27], [8.7, 5.8, 7.59], [4.52, 1.49, 8.75], [2.96, 5.83, 3.39], [0.75, 10.07, 7.17], [7.19, 8.1, 8.23], [9.74, 3.92, 9.11], [0.42, 7.34, 7.73], [0.83, 5.44, 5.86], [8.19, 2.91, 0.6], [2.77, 2.62, 0.12]], "Ti": [[7.61, 1.7, 6.8], [4.13, 7.91, 6.0], [1.91, 4.18, 6.85], [2.11, 4.86, 2.02], [2.11, 7.39, 3.45], [4.01, 10.23, 7.9], [4.09, 1.98, 5.44], [7.38, 6.9, 4.6], [8.66, 1.42, 4.12], [9.66, 4.24, 5.27], [10.18, 7.11, 5.93], [1.37, 8.89, 8.38], [4.86, 5.59, 0.12], [8.95, 2.29, 9.22], [1.01, 1.41, 6.59], [10.02, 0.23, 0.8], [5.34, 3.12, 8.12], [5.08, 5.0, 5.74], [6.81, 8.98, 2.62], [9.41, 3.65, 1.88], [8.04, 6.65, 0.9], [3.63, 8.76, 0.28], [0.76, 7.91, 0.89], [3.61, 10.05, 3.04], [1.34, 3.22, 9.67], [10.04, 5.77, 8.71], [4.38, 1.78, 0.32], [7.09, 9.11, 6.49], [7.15, 1.6, 1.41], [6.65, 6.28, 8.09], [6.86, 9.56, 9.55], [1.27, 2.03, 3.54], [6.0, 3.89, 3.03]]}}, "density": {"method": "The volume that VASP's r²SCAN+rVV10 gave after the learned potential's quench.", "known_error": "It was 4% from the measured density (root mean square) in 45 oxide glasses and dense films.", "g_per_cm3": 3.92}, "thermal_conductivity": {"method": "Calculated by the harmonic theory of Allen and Feldman, in r²SCAN+rVV10 without spin, by our plane-wave PAW DFT code. That relaxed the cell's atoms again at its volume, to 0.003 eV/Å, and found its force constants by perturbation theory, at 500 eV and Γ. They were interpolated to 4×4×4 wavevectors, with the long-ranged forces of the Born charges. A mode's diffusivity sums its couplings to the others by the heat flux, and we gave that sum's delta function a Gaussian's standard deviation of 1.3 meV, which is four spacings of the lower half of the modes. The modes have Bose–Einstein statistics, and the structure is frozen at every temperature. Anharmonicity, the long free paths of sound waves, any electrons' heat and a film's interfaces are left out.", "known_error": "It usually reads low, and it failed its check on films. For about 55 bulk oxide glasses at room temperature, it gave a median 0.8 of the measured value, and 0.65 to 1.1 for eight in ten. About a quarter of those were measured as diffusivities, which we multiplied by our own heat capacities. For 19 oxide and nitride films the median was 0.8 too, but that range was 0.5 to 1.6, and it predicted the changes between one laboratory's films no better than assuming none. In–Zn and In–Ga–Zn oxides read 0.45 to 0.75, and no oxide of Hf or Zr could be checked. Other temperatures are nearly unchecked, and the cold values can be much lower still, as Si₃N₄'s was at 100 K.", "at_300_k_w_per_m_k": 1.19, "along_x_y_and_z_at_300_k_w_per_m_k": [1.05, 1.22, 1.29], "by_temperature_w_per_m_k": {"100 K": 0.516, "150 K": 0.772, "200 K": 0.958, "250 K": 1.09, "300 K": 1.19, "400 K": 1.31, "500 K": 1.37, "600 K": 1.41}}, "dielectric_response": {"method": "Perturbation theory in r²SCAN+rVV10 by our DFT code, on a shifted 2×2×2 mesh, with the ions' part from the harmonic modes at Γ. One soft mode can dominate that part in a cell.", "known_error": "These weren't themselves checked against measurements. In 356 oxide cells both constants were a median 2% above those of a method in VASP, whose static constant erred by about 25% against measured oxides. That one was 1.6 to 1.8 times too high for five of nine films with much La or Zr, and only 0.4 to 0.6 of the four highest measured constants, those of Nb₂O₅, SrTa₂O₆, LaLuO₃ and a bismuth borate.", "electronic_dielectric_constant": 5.66, "static_dielectric_constant": 31.4, "mean_born_charges_e": {"O": -2.69, "Ti": 5.38}}, "run_times": ["r²SCAN+rVV10 relaxation, perturbation theory with a field and Allen–Feldman sums in our DFT code (99 atoms): 541 s on 16 vCPUs (AMD EPYC)."]}